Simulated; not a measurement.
{"what": "Modifying a surface, as before an etch: N replaced by 3 Cl, on bare NbN(100)", "coverage": "4 exchanges in the cell, which is 5.2 per nm², or 1/2 for each (1×1) cell of the unreconstructed face", "series": "The coverage changes, through 1, 2 and 4 in the cell.", "method": "Plane-wave PAW DFT in our DFT code, with a smooth cutoff centred on 570 eV, a shifted 4×4 mesh, a dipole correction, and Gaussian smearing of 0.2 eV, extrapolated to zero. Slabs and gases were relaxed in r²SCAN+rVV10. RPBE and rev-vdW-DF2 are single points on the r²SCAN+rVV10 structures and lattice, and of those only rev-vdW-DF2 has dispersion. The cell keeps the untreated lattice, so a modified layer can be strained. Energies have no zero-point, thermal or spin–orbit terms, and none is a barrier. Each slab's energy had a search for lower electronic states, spin-polarised ones included. Each gas is the lowest of a few shapes, in each functional's own lowest spin, which needn't be the measured ground state.", "starting_surface": "Nb₃₂N₃₂, over 77.5 Å². The slab was cut from the bulk crystal, with 4 atomic layers. The lowest 2 are held at the bulk's places.", "search": "Basin hopping with short anneals, on the learned potentials PET-MAD-XS and PET-MAD-S (1.6), which have no spin, tried 17,355 structures, with the added atoms on the surface, in its bonds and beneath it. From the lowest, 200 more were tried on another learned potential. The lowest structures on like materials and with other added elements were also tried here, first on a learned potential. The surface's own atoms could move, but none was added or lost beyond the exchange, which fixes only the net composition. A structure didn't count if a molecule had come off, if two like added atoms had bonded, if one lay among the held atoms, or if it stood over 6 Å above the starting top. DFT calculated 16 of them and relaxed 5, with PET-MAD-S choosing the optimiser's steps. DFT ranked them without spin, apart from the few that had a search for lower states, and then tried 14 of the others again with spin. The lowest in this cell needn't be the real surface's form, nor one that it can reach.", "known_errors": "This surface's values haven't been checked against measurements. On elemental metals, r²SCAN+rVV10 overbound 14 measured adatoms by a mean 12% of their bonds (0.41 eV), and RPBE erred by 5%. Against nine measured enthalpies of reactions among main-group gases, the bare electronic energies were off by a mean 2% (0.16 eV) in r²SCAN+rVV10, 8% in RPBE, 5% in rev-vdW-DF2 and 2% in HSE06. Against four of tungsten's fluorides, which also lack spin–orbit coupling, r²SCAN+rVV10 overbound by a mean 7% (0.9 eV). Removal energies haven't been checked against measurements, and aren't etch rates. They can jump by several eV between coverages, with how well the hole heals. Of about 1,600 whose remaining atoms another calculation also reached, a fifth were over 10% lower with the rest in its lowest known form. RPBE's removal energies can be far below the others'. In one test each on Si, TiN and HfO₂, relaxing the slabs in RPBE at its own volume raised them by 1, 5 and 19% (up to 0.65 eV), which closed under a fifth of that difference. A second search, twice as hard and from another seed, ended over 0.05 eV a cell above or below the first in 3 of 78 plain overlayers, and in 33 of 76 rebuilt layers. Those 33 differed by a median 3% of the mean reaction energy (0.04 eV), and four by over 10%. On the same structures and one k-point, VASP differed from our DFT code by a mean 0.7% in both 173 reaction energies (0.01 eV) and 100 removal energies (0.03 eV). Lower structures can still have been missed. A rebuilt layer's shift of levels depends on the structure that its search ended in, which all the methods share. In 76 such layers a second search moved it by a mean 22% (0.24 eV) in r²SCAN+rVV10, and by up to 2 eV, with a change of sign. It moved 78 plain overlayers' shifts by a mean 4%, and seven of those by 0.05 to 0.5 eV.", "doubts": ["Some of these results are doubtful; see the notes after them."], "lowest_structure_in_r²SCAN+rVV10": "Back bonds broken in the cell, besides those of the atoms that were exchanged: 4. Added atoms that lie beneath a neighbour: 0. Atoms other than H, N, O, S and halogens that lie over 1.2 Å from the starting places that they best match: 4 Nb (up to 3.5 Å; 4 lifted by over 1.5 Å, and at most 2.4).", "reaction_energies_eV (negative is downhill)": [{"reaction": "N(surface) + 3 HCl(g) → 3 Cl(surface) + NH₃(g)", "mean_from_the_starting_surface": {"r²SCAN+rVV10": -2.49, "RPBE": -1.12, "rev-vdW-DF2": -2.1}, "methods_on_its_sign": "they agree", "mean_from_2_to_4_in_the_cell": {"r²SCAN+rVV10": -1.21, "RPBE": 0.1, "rev-vdW-DF2": -1.02}}, {"reaction": "N(surface) + 3/2 Cl₂(g) → 3 Cl(surface) + 1/2 N₂(g)", "mean_from_the_starting_surface": {"r²SCAN+rVV10": -4.37, "RPBE": -3.03, "rev-vdW-DF2": -3.84}, "methods_on_its_sign": "they agree"}], "taking_off_an_atom": {"about": "The energy to take one atom of the surface into the gas, alone or with ligands from within 5 Å. PET-MAD-S ranked up to 12 unlike atoms that have enough within that reach, mostly with only their own and the nearest others, and DFT relaxed what the easiest of those left behind. That had no further search, so each value is an upper bound on its reaction's energy in this cell. A lone atom was taken from a modified site. Bonds and moves are net changes, since a like atom can drop into the hole. Only these products were tried.", "from_this_surface": [{"leaves_as": "NbCl(g)", "its_unpaired_electrons_in_r²SCAN+rVV10": 4, "energy_eV": {"r²SCAN+rVV10": 5.08, "RPBE": 4.03, "rev-vdW-DF2": 5.6}, "methods_on_the_sign": "they agree", "bonds_cut": {"Nb–N": 1, "Nb–Cl": 3}, "net_bonds_gained_by_the_rest": {"Nb–Cl": 4}, "its_ligands": "It had 1 of its 1 ligand already.", "atoms_tried": 7, "largest_move_of_the_rest_Å": 1.63}, {"leaves_as": "NbCl₅(g)", "its_unpaired_electrons_in_r²SCAN+rVV10": 0, "energy_eV": {"r²SCAN+rVV10": 4.44, "RPBE": 0.45, "rev-vdW-DF2": 4.11}, "methods_on_the_sign": "they agree", "bonds_cut": {"Nb–N": 1, "Nb–Cl": 8}, "net_bonds_gained_by_the_rest": {"Nb–Nb": 1, "Nb–Cl": 1}, "its_ligands": "It had 2 of its 5 ligands, but by the net change it left 1 of those behind, and took 4 from other atoms.", "atoms_tried": 7, "largest_move_of_the_rest_Å": 1.96, "doubts": ["Some of these results are doubtful; see the notes after them."], "notes_on_the_results": {"doubts": ["It's magnetic in r²SCAN+rVV10 (1.4 μB over all atoms) but hardly or not at all in RPBE, so that may be r²SCAN's known excess of magnetism."]}}], "from_the_starting_surface": [{"leaves_as": "Nb(g)", "its_unpaired_electrons_in_r²SCAN+rVV10": 5, "energy_eV": {"r²SCAN+rVV10": 8.64, "RPBE": 7.92, "rev-vdW-DF2": 9.38}, "methods_on_the_sign": "they agree", "bonds_cut": {"Nb–N": 5}, "atoms_tried": 1, "largest_move_of_the_rest_Å": 0.2}]}, "the_modified_layer": {"about": "All in r²SCAN+rVV10, as means over each group. For the surface's own atoms, two numbers are the values before and after the modification. Bonds are judged by distance. A back bond joins two of the starting surface's atoms, other than H and terminal groups, and counts as broken once it's 25% longer or another atom has gone into it. ICOHP (more negative for a stronger covalent bond, and not a bond energy) and the bond order ICOBI come from our DFT code's own, still provisional projection, and compare only between bonds of the same elements. Bader's charges are left out where their basins are in doubt. Löwdin's depend on the projection, and show only trends.", "added_atoms": [{"atoms": "6 Cl, bonded to 2 Nb", "height_over_those_Å": 1.56, "Bader_charge_e": -0.59, "Löwdin_charge_e": -0.18, "Cl–Nb": {"length_Å": 2.462, "range_Å": [2.37, 2.54], "ICOHP_eV": -3.33, "ICOBI": 0.5}}, {"atoms": "4 Cl, bonded to 1 Nb", "height_over_those_Å": 0.86, "Bader_charge_e": -0.54, "Löwdin_charge_e": -0.29, "Cl–Nb": {"length_Å": 2.33, "range_Å": [2.29, 2.36], "ICOHP_eV": -4.75, "ICOBI": 0.85}}, {"atoms": "1 Cl, bonded to 4 Nb", "height_over_those_Å": 0.84, "Bader_charge_e": -0.64, "Löwdin_charge_e": -0.06, "Cl–Nb": {"length_Å": 2.566, "ICOHP_eV": -2.14, "ICOBI": 0.3}}, {"atoms": "1 Cl, bonded to 3 Nb", "height_over_those_Å": 1.62, "Bader_charge_e": -0.58, "Löwdin_charge_e": -0.04, "Cl–Nb": {"length_Å": 2.491, "ICOHP_eV": -2.81, "ICOBI": 0.43}}], "lowest_and_highest_added_atom_over_the_starting_top_Å": [0.0, 3.91], "mean_distance_to_the_nearest_like_added_atom_Å": {"Cl": 3.03}, "the_surface's_atoms": [{"atoms": "7 Nb, bonded to 1 Cl of the added atoms", "rise_Å": -0.01, "Bader_charge_e": [1.69, 1.72], "change_of_Löwdin_charge_e": -0.02, "back_bonds_an_atom": {"before": 5.6, "kept": 4.6, "lost_in_the_exchange": 1.0}, "kept_back_bonds": {"to": "N", "length_Å": [2.211, 2.201], "ICOHP_eV": [-3.33, -3.41], "ICOBI": [0.459, 0.471]}}, {"atoms": "1 Nb, bonded to 2 Cl of the added atoms", "rise_Å": 0.11, "Bader_charge_e": [1.81, 1.61], "change_of_Löwdin_charge_e": -0.22, "back_bonds_an_atom": {"before": 5.0, "kept": 4.0, "lost_in_the_exchange": 1.0}, "kept_back_bonds": {"to": "N", "length_Å": [2.185, 2.235], "ICOHP_eV": [-3.78, -3.16], "ICOBI": [0.574, 0.455]}}, {"atoms": "1 lifted Nb, bonded to 2 Cl of the added atoms", "rise_Å": 2.04, "Bader_charge_e": [1.81, 1.27], "change_of_Löwdin_charge_e": -0.28, "back_bonds_an_atom": {"before": 5.0, "kept": 1.0, "broken": 1.0, "lost_in_the_exchange": 3.0}, "kept_back_bonds": {"to": "N", "length_Å": [2.21, 1.995], "ICOHP_eV": [-3.66, -5.52], "ICOBI": [0.554, 0.817]}}, {"atoms": "3 lifted Nb, bonded to 4 Cl of the added atoms", "rise_Å": 2.35, "Bader_charge_e": [1.81, 1.53], "change_of_Löwdin_charge_e": -0.18, "back_bonds_an_atom": {"before": 5.0, "kept": 1.0, "broken": 1.0, "lost_in_the_exchange": 3.0}, "kept_back_bonds": {"to": "N", "length_Å": [2.21, 2.072], "ICOHP_eV": [-3.66, -4.73], "ICOBI": [0.555, 0.737]}}], "broken_back_bonds_in_the_cell": 4}, "levels_eV": {"work_function_before_and_after": {"r²SCAN+rVV10": [3.18, 5.51], "RPBE": [3.0, 5.27], "rev-vdW-DF2": [3.56, 5.55]}, "its_change": {"r²SCAN+rVV10": 2.33, "RPBE": 2.27, "rev-vdW-DF2": 1.99}}, "other_structures": {"others_that_r²SCAN+rVV10_relaxed_to_within_0.01_to_0.2_eV_a_cell": 1, "some_with_other_sites_or_bonds (which needn't be the next lowest)": [{"r²SCAN+rVV10_energy_above_this_one_eV_a_cell": 0.32, "added_atoms": "6 Cl bonded to 1 Nb; 3 Cl bonded to 2 Nb; 1 Cl bonded to 2 Nb, with at least one of those over 0.6 Å above it; 1 Cl bonded to 3 Nb; 1 Cl bonded to 3 Nb, with at least one of those over 0.6 Å above it. Broken bonds of the surface's own: 3."}, {"r²SCAN+rVV10_energy_above_this_one_eV_a_cell": 0.47, "added_atoms": "4 Cl bonded to 1 Nb; 4 Cl bonded to 2 Nb; 4 Cl bonded to 3 Nb. Broken bonds of the surface's own: 4. New ones: 4."}]}, "structure": {"about": "Relaxed in r²SCAN+rVV10, in Cartesian Å, and without its 32 deepest atoms.", "cell": [[8.805, 0.0, 0.0], [0.0, 8.805, 0.0], [0.0, 0.0, 26.0]], "added": ["Cl 4.97 0.43 12.67", "Cl 8.24 0.42 12.66", "Cl 2.21 1.53 12.33", "Cl 2.21 6.88 11.93", "Cl 0.42 4.13 11.55", "Cl 4.00 4.12 11.54", "Cl 6.60 6.63 11.31", "Cl 6.61 2.61 11.08", "Cl 4.31 6.49 8.91", "Cl 0.07 6.49 8.91", "Cl 2.20 4.51 8.90", "Cl 6.60 4.54 8.76"], "others": ["Nb 0.25 1.89 10.82", "Nb 4.16 1.88 10.82", "Nb 6.61 0.07 10.76", "Nb 2.20 8.67 10.49", "N 6.60 8.62 8.77", "N 0.06 2.22 8.76", "N 4.36 2.20 8.74", "Nb 6.63 2.08 8.57", "Nb 8.72 0.05 8.52", "Nb 4.48 0.04 8.51", "N 2.20 0.00 8.50", "Nb 2.20 2.17 8.49", "Nb 6.63 8.72 6.62", "Nb 0.03 2.34 6.59", "Nb 4.32 2.36 6.59", "Nb 2.22 4.31 6.47", "Nb 2.29 8.62 6.45", "Nb 4.30 6.68 6.43", "N 0.02 4.43 6.43", "N 6.59 2.23 6.43", "N 2.16 6.49 6.42", "N 6.57 6.65 6.42", "Nb 0.01 6.57 6.42", "N 4.43 4.46 6.39", "N 0.03 0.06 6.39", "N 4.47 0.14 6.38", "N 2.17 2.06 6.35", "Nb 6.64 4.57 6.33"]}, "notes_on_the_results": {"doubts": ["In r²SCAN+rVV10 the work function of the slab's held back has moved by -0.21 eV (6%), so the slab is thin for this layer."]}, "run_times": ["r²SCAN+rVV10 relaxation of the starting surface in our DFT code, with other functionals' single points (64 atoms): 2,398 s on 16 vCPUs (Intel Xeon).", "r²SCAN+rVV10 relaxations of a gas in our DFT code, with other functionals' single points, 7 runs (1 to 6 atoms): 56 to 2,708 s each on 8 vCPUs (AMD EPYC, AMD EPYC 9755).", "relaxations with the treatment undone, on the learned potential PET-MAD-S (1.6): 51 s on 32 vCPUs (Intel Xeon 6975P-C).", "r²SCAN+rVV10 relaxations of the surfaces that products leave behind, in our DFT code, with other functionals' single points, 2 runs (63 to 66 atoms): 1,122 to 3,693 s each on 32 vCPUs (Intel Xeon 6975P-C).", "basin hopping on the learned potentials PET-MAD-XS and PET-MAD-S (1.6), 2 runs (72 atoms): 1,301 to 2,796 s each on 16 vCPUs (AMD EPYC, Intel Xeon).", "random changes to structures, with no calculation: 6 s on 4 vCPUs (AMD EPYC).", "relaxations with a learned potential, and not DFT, 3 runs (72 atoms): 2 to 12 s each on one shared H100.", "r²SCAN+rVV10 relaxations of a coverage's candidates in our DFT code, with other functionals' single points, 2 runs (72 atoms): 3,150 to 7,724 s each on 32 vCPUs (AMD EPYC 9755, Intel Xeon 6975P-C).", "a look for atoms to remove, on the learned potential PET-MAD-S (1.6): 28 s on 32 vCPUs (AMD EPYC 9755)."]}